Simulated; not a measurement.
{"material": "rutile TiO₂, as a (111) film clamped to the lattice of MoO₂", "wanted": "its permittivity, soft modes and gap, as a capacitor's dielectric", "series": ["rutile TiO₂, as a (hkl) film clamped to the lattice of MoO₂: the film's plane changes", "rutile TiO₂, as a (111) film clamped to the lattice of an electrode: the electrode changes", "rutile TiO₂, as a (111) film strained towards the lattice of MoO₂: the share of the misfit changes"], "method": "Plane-wave PAW DFT in VASP 6.6.1 (a patched build, r10), at 0 K and without spin, in a neutral periodic cell, Ti₈O₁₆. It has a cutoff of 600 eV, mostly the GW potentials, a correction for Pulay stress, and 16 k-points, moved a quarter of a step off Γ. The learned potential PET-MAD searched for distortions from 33 shaken starts, and PBEsol relaxed its lowest 3 minima and went on from the lowest. Each functional relaxed the atoms and the lattice itself, and went on downhill wherever a vibration at Γ was unstable, alone or with a strain, whose stiffness was taken from the learned potential. So only distortions with this cell's period were tried. The film is a bulk cell with no surfaces, which can stretch and shear out of its plane. Its strain is counted from the stress-free cell's lattice in the same functional, made tetragonal at its own volume, and is positive in tension. The electrode gives only its lattice, which is relaxed in that functional without spin, in a cell that lets its Mo atoms pair. The misfit is between the two crystals' lattices, each averaged to its ideal phase's symmetry. Force constants are by central differences: along all 69 directions in PBEsol, and along the soft and polar ones (10 in r²SCAN+rVV10 and 10 in the LDA) in the others, with PBEsol's between the rest. Optical permittivities and Born charges are by perturbation theory, which VASP doesn't have for meta-GGAs. So each permittivity that is labelled r²SCAN+rVV10 has that functional's structure and forces, but PBEsol's optical part and Born charges on that structure. For fields of 1 MV/cm, the atoms are relaxed at fixed strain under the field's forces on their zero-field Born charges, with the symmetry that the field leaves. Gaps are on a finer mesh through Γ. A hybrid's is for the r²SCAN+rVV10 structure, as PBEsol's gap there plus the hybrid's change from it on a coarse mesh. The dielectric-dependent hybrid is PBE0 with its share of exact exchange set to 1 over PBEsol's mean optical permittivity there.", "definitions": "Permittivities are relative and at fixed strain, for one domain with classical ions at 0 K, and have no part from moving walls, hopping defects or carriers. a, b and c are the conventional axes of the ideal rutile structure, as this cell deforms them. Where it shears them, values along a, b and c are along the three perpendicular directions that lie nearest to them. A mean is a third of the trace. A numerical range is for every force constant being 0.1 eV/Å² stiffer or softer, and a permittivity is given as over a value where a direction that carries a dipole is too flat to resolve. The permittivity between two fields is the change in electric displacement over the change in field, each applied to the relaxed cell. An axis's soft mode is the lowest transverse vibration that gives at least a tenth of the ions' permittivity along it, or else the one that gives most. Where several give about a tenth, a slight change in the forces can change which that is. Even with no strain, a film's plane can split equal vibrations, and so their share. A negative frequency is an imaginary one. A polar distortion is one that allows a polarisation which the ions on their ideal sites wouldn't, and may be only a dopant's off-centring. Shifts are from the nearest ideal sites, less the anions' mean shift. Their polarisation has no part from the electrons, and includes that of the atoms that move around a dopant or vacancy, which isn't ferroelectricity. Space groups hold within 0.012 Å, and coordinations are Hoppe's effective ones. A cell's framework is the bonds of the cations on Ti's sites, up to 1.3 times each one's mean length. The cell counts as its phase while it keeps most of the ideal framework's bonds, gains few others, and keeps roughly its shape, so it may be tilted, distorted, or rebuilt around a dopant.", "known_errors": ["Against measurements, where the first method is judged by marks that were set beforehand. In these checks alone, a cell with any polar distortion counts as having a 1/ε of 0, since none of the measured crystals is ferroelectric.", "1/ε of rutile, anatase, SnO₂ and GeO₂ at room temperature, in r²SCAN+rVV10, PBEsol and the LDA: 7 values are off by a mean 27%, 31% and 21%, or with signs −23%, −31% and −19% (mark 20%). That misses.", "1/ε of rutile, titanates and BaZrO₃ under 50 K, in r²SCAN+rVV10, PBEsol and the LDA: 6 values are off by a mean 32%, 49% and 31%, or with signs −27%, −49% and −2.7% (mark 20%). That misses.", "1/ε between undoped oxides or their axes, in r²SCAN+rVV10, PBEsol and the LDA: 20 changes are off by 23%, 24% and 26% of their mean size (mark 50%); the sign is right in 20, 20 and 20 of 20 (mark 80%). That passes. Scored again afterwards, with each polar cell's own permittivity: 20 changes are off by 24%, 26% and 26% of their mean size; the sign is right in 20, 19 and 20 of 20.", "Anatase's soft mode under strain, with no measurement on strained rutile, in r²SCAN+rVV10, PBEsol and the LDA: 3 changes are off by 113%, 121% and 62% of their mean size (mark 50%); the sign is right in 3, 3 and 3 of 3 (mark 100%). That misses.", "SrTiO₃'s permittivity between ±1 MV/cm at room temperature, from a fit that is probably extrapolated, and which of two directions in rutile a field lowers more, in r²SCAN+rVV10, PBEsol and the LDA: 1 value is off by 39%, 54% and 17%, or with signs 39%, 54% and 17% (mark 30%); the sign is right in 1, 1 and 1 of 1 (mark 100%). That misses.", "Undoped oxides' soft modes at room temperature, in r²SCAN+rVV10, PBEsol and the LDA: 11 values are off by a mean 17%, 27% and 15%, or with signs −14%, −27% and −9% (mark 15%). That misses.", "Lattice constants from rutile to RuO₂, IrO₂ and SnO₂, in r²SCAN+rVV10, PBEsol and the LDA: 6 changes are off by 10%, 17% and 16% of their mean size (mark 20%); the sign is right in 6, 6 and 6 of 6 (mark 100%). That passes.", "Undoped oxides' lattice constants at room temperature, in r²SCAN+rVV10, PBEsol and the LDA: 12 values are off by a mean 0.2%, 0.3% and 1.2%, or with signs −0.2%, −0.3% and −1.2% (mark 0.5%). That passes.", "Undoped oxides' optical permittivity, which for the first method is PBEsol's on its structure, in r²SCAN+rVV10, PBEsol and the LDA: 7 values are off by a mean 15%, 16% and 15%, or with signs 15%, 16% and 15% (mark 10%). That misses.", "Undoped oxides' gaps, mostly optical ones, in HSE06, the dielectric-dependent hybrid, r²SCAN+rVV10, PBEsol and the LDA: 18 values are off by a mean 8%, 6%, 29%, 42% and 40%, or with signs −2.6%, 3.0%, −29%, −42% and −40% (mark 10%); 11 changes are off by 38%, 20%, 38%, 48% and 43% of their mean size (mark 50%); the sign is right in 10, 11, 10, 9 and 10 of 11 (mark 80%). That passes.", "Undoped rutile TiO₂ is much too soft here. Its permittivity in r²SCAN+rVV10 is about 270 along a and 440 along c, against a measured 90 and 167 at room temperature, and 115 and 251 at 4 K (Samara and Peercy). So it probably turns polar too readily with strain or dopants. In PBEsol even the stress-free crystal distorts, by its vibration at (½, ½, ¼), which the real one doesn't.", "A ferroelectric cell's permittivity is that of one frozen domain. So a dopant or strain that makes it more polar can lower it here, and yet raise it at room temperature, by bringing the Curie point nearer. No such permittivity has a check against measurements.", "A finer k-mesh moved a soft mode's force constant by up to 0.1 eV/Å² in rutile, anatase and SrTiO₃, which is about 3% of a permittivity of 100, and 30% of one of 1,000. Equivalent axes can differ by as much. Four cases were repeated whole on finer meshes, which moved their gaps by under 1%.", "In the first 63 repeats in Quantum ESPRESSO, with other potentials, PBEsol's 1/ε differed by a median 3%. Soft crystals differed more: KTaO₃'s permittivity was about 330 here and 2,500 there, and BaO's 109 and 75.", "The learned potential slightly favours polar forms. Of the first 135 cells that were searched again from another seed, two ended lower, by 1 and 4 meV per formula unit. "], "static_permittivity_normal_to_the_film": {"r²SCAN+rVV10": 108, "PBEsol": 125, "LDA": 102}, "static_permittivity_along_a_b_c": {"r²SCAN+rVV10": [71.4, 71.4, 149], "PBEsol": [81.4, 81.4, 172], "LDA": [65.1, 65.1, 146]}, "mean_static_permittivity": {"r²SCAN+rVV10": 97.2, "PBEsol": 112, "LDA": 92.0}, "principal_static_permittivities": {"r²SCAN+rVV10": [53.2, 86.5, 152], "PBEsol": [52.0, 105, 178], "LDA": [50.3, 77.1, 149]}, "optical_permittivity_along_a_b_c": {"PBEsol on the r²SCAN+rVV10 structure": [6.41, 6.41, 8.2], "PBEsol": [6.38, 6.38, 8.19], "LDA": [6.48, 6.48, 8.28]}, "normal to the film": {"static_permittivity's_numerical_range": {"r²SCAN+rVV10": [104, 112], "PBEsol": [120, 131], "LDA": [98.9, 107]}, "permittivity_between_fields_of_±1_MV_per_cm": {"r²SCAN+rVV10": 106, "PBEsol": 122, "LDA": 101}, "polarisation_gained_in_each_field_uC_per_cm2": {"r²SCAN+rVV10": [9.27, 9.27], "PBEsol": [10.67, 10.67], "LDA": [8.86, 8.86]}, "energy_stored_in_each_field_J_per_cm3": {"r²SCAN+rVV10": [4.57, 4.57], "PBEsol": [5.24, 5.24], "LDA": [4.37, 4.37]}}, "soft_mode_along_a_b_c_per_cm": {"r²SCAN+rVV10": [122, 122, 100], "PBEsol": [122, 122, 85], "LDA": [128, 128, 86]}, "its_share_of_the_ions'_permittivity": {"r²SCAN+rVV10": [0.2, 0.2, 0.33], "PBEsol": [0.16, 0.16, 0.26], "LDA": [0.18, 0.18, 0.18]}, "the_cell's_lowest_and_highest_optical_vibration_per_cm": {"PBEsol": [65, 781]}, "gap_eV": {"r²SCAN+rVV10": 2.43, "PBEsol": 2.07, "LDA": 2.04, "HSE06": 3.62, "dielectric-dependent hybrid": 3.36}, "dielectric-dependent_hybrid's_share_of_exact_exchange": 0.143, "space_group": {"r²SCAN+rVV10": "C2/c", "PBEsol": "C2/c", "LDA": "C2/c"}, "a_b_c_A": {"r²SCAN+rVV10": [4.721, 4.721, 2.928], "PBEsol": [4.722, 4.722, 2.919], "LDA": [4.689, 4.689, 2.895]}, "angles_deg": {"r²SCAN+rVV10": [90.8, 90.8, 93.1], "PBEsol": [90.7, 90.7, 93.0], "LDA": [90.9, 90.9, 93.1]}, "volume_per_formula_unit_A3": {"r²SCAN+rVV10": 32.57, "PBEsol": 32.49, "LDA": 31.77}, "mean_polar_shift_of_Ti_along_a_b_c_A": {"r²SCAN+rVV10": [0.0, 0.0, 0.0], "PBEsol": [0.0, 0.0, 0.0], "LDA": [0.0, 0.0, 0.0]}, "as_a_film": {"normal_along_a_b_c": [0.47, 0.47, 0.74], "electrode's_a_c_A": {"r²SCAN+rVV10": [4.848, 2.781], "PBEsol": [4.846, 2.773], "LDA": [4.814, 2.758]}, "strain_of_a_c_that_sets_the_plane_percent": {"r²SCAN+rVV10": [5.76, -5.76], "PBEsol": [5.49, -5.65], "LDA": [5.77, -5.52]}, "mean_stress_in_the_plane_GPa": {"r²SCAN+rVV10": 7.0, "PBEsol": 5.9, "LDA": 7.7}, "energy_over_the_stress-free_cell_meV_per_formula_unit": {"r²SCAN+rVV10": 76.0, "PBEsol": 58.2, "LDA": 83.9}}, "what_explains_them_in_r²SCAN+rVV10": {"by_element": {"Ti": {"mean_bond_A": 1.939, "shortest_bond_A": 1.828, "coordination": 5.4, "largest_shift_A": 0.24, "mean_PBEsol_born_charge_along_a_b_c_e": [5.46, 5.46, 7.32]}, "O": {"largest_shift_A": 0.05, "mean_PBEsol_born_charge_along_a_b_c_e": [-2.73, -2.73, -3.66]}}, "framework's_bonds": {"ideal": 48, "lost": 0, "new": 0}, "valence_edge": {"over_the_mean_potential_at_the_oxygen_cores_eV": 122.64, "elements'_shares": {"O": 0.96}}, "conduction_edge": {"over_the_mean_potential_at_the_oxygen_cores_eV": 125.07, "elements'_shares": {"Ti": 0.95, "O": 0.05}}}, "changes": {"from": "rutile TiO₂, as a (111) film at 0% biaxial strain", "1000 over the static permittivity normal to the film": {"r²SCAN+rVV10": 6.5, "PBEsol": 6.3, "LDA": 6.1, "methods_agree_on_the_sign": "yes"}, "1000 over the mean static permittivity": {"r²SCAN+rVV10": 7.2, "PBEsol": 6.9, "LDA": 6.8, "methods_agree_on_the_sign": "yes"}, "the permittivity between fields of ±1 MV/cm normal to the film": {"r²SCAN+rVV10": -148.0, "PBEsol": -213.0, "LDA": -119.0, "methods_agree_on_the_sign": "yes"}, "the gap, in eV": {"r²SCAN+rVV10": 0.22, "PBEsol": 0.2, "LDA": 0.2, "HSE06": 0.22, "dielectric-dependent hybrid": 0.36, "methods_agree_on_the_sign": "yes"}}, "wholly_in_r²SCAN+rVV10": {"method": "The same structure and force constants, with r²SCAN+rVV10's own optical permittivity and Born charges, from finite fields on a k-mesh of their own. In tests in PBEsol, such meshes made the optical permittivity 2 to 3% too low.", "static_permittivity_along_a_b_c": [68.3, 68.3, 142], "optical_permittivity_along_a_b_c": [5.64, 5.64, 7.19]}, "r²SCAN+rVV10_structure": {"cell_A": [[4.586, 4.586, 0.283], [4.848, -4.848, 0.0], [-4.455, 0.393, -5.986]], "fractional_positions": {"Ti": "0.3744 0.8393 0.7493; 0.1256 0.6607 0.2507; 0.8744 0.4100 0.7493; 0.2500 0.2500 0.5000; 0.6256 0.0900 0.2507; 0.0000 0.0291 0.0000; 0.7500 0.7500 0.5000; 0.5000 0.4709 0.0000", "O": "0.3747 0.1869 0.7490; 0.3730 0.5669 0.7466; 0.0570 0.7499 0.5018; 0.4430 0.7501 0.4982; 0.1253 0.3131 0.2510; 0.1270 0.9331 0.2534; 0.1928 0.5045 0.9980; 0.8747 0.0621 0.7490; 0.8730 0.6798 0.7466; 0.5570 0.2520 0.5018; 0.9430 0.2480 0.4982; 0.6253 0.4379 0.2510; 0.3072 0.9955 0.0020; 0.6928 0.9935 0.9980; 0.6270 0.8202 0.2534; 0.8072 0.5065 0.0020"}}, "run_times": ["a search with the learned potential PET-MAD, 3 runs (12 to 24 atoms): 35 to 82 s each on 16 vCPUs (AMD EPYC).", "PBEsol relaxation in VASP, 9 runs (12 to 24 atoms): 126 to 577 s each on 16 vCPUs (AMD EPYC, Intel Xeon).", "PBEsol forces on displaced atoms in VASP, 12 runs (24 atoms): 512 to 975 s each on 16 vCPUs (AMD EPYC, Intel Xeon).", "r²SCAN+rVV10 relaxation in VASP, 3 runs (12 to 24 atoms): 631 to 1,492 s each on 16 vCPUs (AMD EPYC).", "PBEsol permittivity and Born charges by perturbation theory in VASP, 3 runs (24 atoms): 1,226 to 1,386 s each on 16 vCPUs (AMD EPYC, Intel Xeon).", "r²SCAN+rVV10 forces on displaced atoms in VASP, 6 runs (24 atoms): 465 to 978 s each on 16 vCPUs (AMD EPYC, Intel Xeon).", "r²SCAN+rVV10 relaxation under constant forces in VASP (24 atoms): 1,634 s on 16 vCPUs (AMD EPYC).", "r²SCAN+rVV10 levels on a fine mesh in VASP (24 atoms): 686 s on 16 vCPUs (AMD EPYC).", "PBEsol relaxation under constant forces in VASP (24 atoms): 340 s on 16 vCPUs (AMD EPYC).", "PBEsol levels on a fine mesh in VASP, 3 runs (24 atoms): 191 to 295 s each on 16 vCPUs (AMD EPYC).", "LDA relaxation in VASP, 3 runs (12 to 24 atoms): 177 to 877 s each on 16 vCPUs (AMD EPYC, Intel Xeon).", "LDA forces on displaced atoms in VASP, 2 runs (24 atoms): 286 to 1,195 s each on 16 vCPUs (AMD EPYC, Intel Xeon).", "LDA permittivity and Born charges by perturbation theory in VASP (24 atoms): 1,314 s on 16 vCPUs (AMD EPYC).", "LDA relaxation under constant forces in VASP (24 atoms): 273 s on 16 vCPUs (AMD EPYC).", "LDA levels on a fine mesh in VASP (24 atoms): 305 s on 16 vCPUs (AMD EPYC).", "HSE06 single point in VASP, 2 runs (24 atoms): 624 to 667 s each on 32 vCPUs (AMD EPYC).", "dielectric-dependent hybrid single point in VASP (24 atoms): 435 s on 32 vCPUs (AMD EPYC).", "r²SCAN+rVV10 permittivity and Born charges in finite fields in VASP (24 atoms): 1,843 s on 32 vCPUs (Intel Xeon)."]}